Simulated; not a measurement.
{"formula": "BaPdCuIn", "space_group": "R3m", "property": "optical response and colour of a metal", "method": {"name": "r²SCAN", "program": "dft", "known_error": "In our tests on 21 metals, its reflectance near 633 nm missed the measured one by 4 percentage points in the median, but by 19 to 28 in copper, TiN and AuAl₂, and in an earlier test by 38 in VN."}, "notes": ["The spectrum is that of independent particles, without local fields or spin–orbit coupling. The free electrons' damping isn't calculated, but taken as 0.1 eV. The transitions between bands are smeared by 0.1 eV, and their lifetimes, which would smooth peaks and dips, are left out.", "A reflectance is a flat surface's at normal incidence, and the colour is that of its mirror reflection in daylight. They and ε are means over polarisations. The film is free-standing and has that mean ε, and the sunlight is AM1.5G. The sphere is far smaller than the wavelength, and a value for a range is a mean over photon energy.", "r²SCAN puts the filled d bands of Cu too high, so any transitions from them begin too low, in a true metal by some tenths of an eV.", "The lowest plasmon is taken as the first energy at which ε₁ rises through zero with an ε₂ under 2, or under 5 if that zero is sharp. The strongest peak of energy loss can lie far higher. Over 8 eV ε₁ often grazes zero, so the plasmon can be many eV wide, and another zero could have counted. Its energy hasn't been tested against measurement."], "structure": {"cell": {"a": 4.622, "c": 16.728}, "sites": [["Ba", "3a", 0, 0, 0], ["Pd", "3a", 0, 0, 0.1897], ["Cu", "3a", 0, 0, 0.813], ["In", "3a", 0, 0, 0.5024]], "relaxed_in": "r²SCAN", "starting_structure": "a calculated one from the Alexandria database"}, "values": {"unscreened_plasma_energy_of_free_electrons_eV": 4.99, "least_unscreened_plasma_energy_over_polarisations_eV": 2.41, "polarisation_of_plasmon_and_onset": "across c", "lowest_plasmon_eV": 9.08, "interband_onset_eV": null, "reflectance_percent": {"450 nm": 45, "550 nm": 47, "633 nm": 54, "650 nm": 55}, "permittivity_at_633_nm": {"ε1": -3.0, "ε2": 7.0}, "interband_ε2": {"0.5 eV": 36, "0.75 eV": 29, "1 eV": 16, "1.25 eV": 10, "1.5 eV": 6.9, "2 eV": 6.8, "3 eV": 4.6, "5 eV": 3.5}, "plasmonic_quality_−ε1/ε2_at_633_nm": 0.43, "colour_CIELAB": {"L*": 75, "a*": 0, "b*": 4, "C*": 4}, "sunlight_absorbed_by_an_opaque_piece_percent": 40, "daylight_through_a_10_nm_film_percent": 48, "width_of_hyperbolic_range_eV": 0.0, "absorption_of_a_small_sphere_in_water_um2_per_um3": {"400 to 700 nm": 36, "700 to 1350 nm": 6.6}, "mean_interband_ε2_from_800_to_2500_nm": 18}, "ground_state": {"method": "r²SCAN", "program": "dft", "energy_above_hull_meV_per_atom": 66, "magnetic_order": "none"}, "notes_on_the_results": {"notes": ["The free electrons' plasma energy is 4.99 eV (5.9 across c and 2.4 along c). The plasmon is given for light polarised across c, where the crystal conducts best. That polarisation's ε₁ first rises through zero at 3.30 eV, but with an ε₂ of 3.8 that is too damped to count as a plasmon. With such a loss a zero counts only if its width is under a fifth of its energy, and this one's width is 1.13 eV. The lowest zero that is sharp, or has little loss, is the plasmon at 9.08 eV. By axis, the lowest plasmons are: none under 8 eV (a zero at 3.30 eV is too damped) across c and 5.21 eV (a zero at 0.53 eV is too damped) along c.", "Up to 8 eV, the mean ε₂ of the transitions between bands has local peaks of 8.0 at 2.3 eV, 7.7 at 4.1 eV and 4.4 at 6.7 eV. For light polarised across c, the ε₂ of the transitions between bands is already over 1 at 0.3 eV, the lowest energy that is looked at, so no onset is given. A clear window, in which it stays under 1 just above the plasmon, is looked for only where the plasmon lies under 5 eV.", "At 633 nm, by axis, ε is −6.6 + 6.3i across c and 4.2 + 8.5i along c. Depending on the polarisation, it reflects 64% across c and 33% along c, a contrast of 30 points by the unrounded values.", "Between 0.5 and 5 eV, a small sphere of it in water absorbs with its most prominent peak at 4.98 eV, where its cross-section for each volume is 119 μm² per μm³ and ε is −1.9 + 3.4i for the polarisation that absorbs most. The sphere's plasmon needs ε₁ near −3.5 and a small ε₂.", "From 1.34 eV to 3.29 eV, ε₁ is negative for one polarisation and positive for another, and that is the widest of several such stretches. But to count as hyperbolic it has to be larger in size than ε₂ in both, and no such range is 0.05 eV wide. Within that stretch it comes nearest at 2.96 eV, where ε is −2.3 + 4.1i across c and 3.3 + 6.1i along c."]}, "run_times": {"this_property": ["r²SCAN single point with independent-particle optics (4 atoms, 675 k-points, 71 bands, k·p interpolation between the k-points): 63 s on 4 vCPUs (AMD EPYC)."]}}